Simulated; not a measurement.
{"formula": "NiI2", "space_group": "R-3m", "property": "the electronic and static permittivities, Born charges and optical vibrations at Γ", "method": {"name": "the dielectric response, starting from the crystal as relaxed in revPBE", "program": "our DFT code", "run_in": "revPBE", "as_run": ["Our DFT code calculated the response to a field and the vibrations at Γ by perturbation theory in revPBE, for the relaxed crystal, in its magnetic order."], "by_quantity": ["birefringence: revPBE, of the electrons alone, at long wavelengths; in size", "refractive index: revPBE, of the electrons alone, at long wavelengths"], "in_general": "Perturbation theory gives the electronic permittivity and, except in most magnets, the Born charges. Where it can't take the ground state's functional, another stands in. Harmonic vibrations give the ions' part. Against measurements, r²SCAN's electronic permittivity was typically 5% off (HSE06's 2%), at worst 31% high or 66% low, and the top frequency 3%. Across 120 crystals, r²SCAN's static permittivity was typically 4% off below 20, and 21% above. Our DFT code gives the electrons' response and force constants. A repeat uses VASP. Our own scripts take slopes where runs give only forces or Berry phases, impose symmetry and sum rules, find the modes, and apply Gonze and Lee's formulas.", "caveats": ["In our tests r²SCAN's ε∞ was 7% above measurement in GaAs, but 29% in Cu₂O, whose band edge has d states."]}, "notes": ["Our DFT code calculated the response to a field and the vibrations at Γ by perturbation theory in revPBE, for the relaxed crystal, in its magnetic order."], "caution": "Some of these results are doubtful; see the notes after them.", "values": {"electronic_permittivity": 5.19, "static_permittivity": 6.2, "refractive_index": 2.278, "birefringence": 1.058, "lowest_optical_vibration_at_Γ_in_cm⁻¹": 68, "highest_vibration_at_Γ_without_the_longitudinal_shift_in_cm⁻¹": 157, "highest_vibration_at_Γ_with_the_longitudinal_shift_in_cm⁻¹": 159}, "structure": {"cell": {"a": 4.017, "c": 28.207}, "sites": [["Ni", "3a", 0, 0, 0], ["I", "6c", 0, 0, 0.2794]], "relaxed_in": "revPBE", "starting_structure": "a calculated one from the Materials Project"}, "notes_on_the_results": {"notes": ["Electronic permittivity ε∞, with the ions held: 6.63 in the plane of a and b and 2.30 along c, with a mean of 5.19. Well below the gap and above the vibrations, the mean gives a refractive index of 2.278, and the birefringence is 1.058, with the lower index for a field along c. In revPBE, whose gaps are usually too narrow, the least direct gap is only 1.22 eV, so the index and the figures that follow from it may be too large. In our tests r²SCAN's ε∞ was 7% above measurement in GaAs, but 29% in Cu₂O, whose band edge has d states.", "Born charges in e, as means over directions: Ni +1.34 (principal values +0.32, +1.85 and +1.85), I −0.67 (principal values −0.92, −0.92 and −0.16).", "Static permittivity, with the ions free and the cell held: 8.16 in the plane of a and b and 2.33 along c, with a mean of 6.22. Of the 1.03 that the ions add to the mean, 1.02 comes from the vibration at 132 cm⁻¹ (kinetic energy 81% Ni and 19% I). The polar vibrations' mean frequency, weighted by what each adds and taken over inverse squares, is 133 cm⁻¹.", "Optical vibrations at Γ, without the longitudinal shift, in cm⁻¹: 68 (×2), 112, 132* (×2), 157*. Those marked * are infrared-active. The lowest one's kinetic energy is 100% I, and the highest one's 81% Ni and 19% I. With the field that a long polar wave brings, the highest frequency in any direction is 159 cm⁻¹."], "on_the_method": {"caveats": ["In revPBE, whose gaps are usually too narrow, the least direct gap is only 1.22 eV, so the index and the figures that follow from it may be too large.", "Its layers, chains or molecules are all but unbound in this functional, so its volume probably depends on where the relaxation stopped."]}}, "run_times": {"this_calculation": ["Our DFT code, revPBE DFPT Γ-point phonons, permittivity and Born charges with their ground state (3 atoms, 242 k-points, 1,936-point k-mesh for the field's response in a reduced basis, spin-polarised): 3.0 min on 16 vCPUs (AMD EPYC)."]}}